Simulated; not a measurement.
{"formula": "Ca3AlSb3", "space_group": "Cmce", "property": "refractive index and optical absorption", "method": {"name": "r²SCAN+rVV10 by independent particles, moved to HSE06's gap, without excitons, local fields, phonons or spin–orbit coupling", "program": "dft", "known_error": "In our tests on 54 crystals with direct gaps over 1.2 eV, it missed the refractive index measured below the gap by 3% on average, while Abbe numbers were about a quarter too high, and absorption near the edge was often only half the measured."}, "notes": ["If p, d or f levels of Sb form a band edge, spin–orbit coupling mixes them, which can brighten a weak or forbidden transition, though not one that parity forbids, and can shrink the spread between polarisations.", "The remaining notes are on the crystal's structure and ground state.", "Without spin–orbit coupling, a narrow gap in r²SCAN+rVV10 of a compound of Sb, Te, Hg or Tl can be too wide as well as too narrow.", "With spin–orbit coupling a gap in r²SCAN+rVV10 is usually too narrow, so it needn't be nearer the real one than the gap without."], "caution": "Some of these results are doubtful; see the notes after them.", "values": {"refractive_index_at_long_wavelengths": 3.16, "electronic_permittivity": 9.98, "refractive_index_at_589_nm": 3.93, "refractive_index_at_589_nm_by_polarisation": {"along a": 4.07, "along b": 3.89, "along c": 3.84}, "birefringence_at_long_wavelengths": 0.091, "birefringence_at_589_nm": 0.227, "abbe_number": null, "onset_of_direct_absorption_at_1_per_μm_eV": 1.54, "onset_above_band_gap_eV": 0.6, "onset_of_direct_absorption_at_10_per_μm_eV": 1.99, "direct_absorption_at_589_nm_per_μm": 13, "efficiency_of_an_ideal_solar_cell_0.5_μm_thick_by_direct_absorption_percent": 18.9}, "structure": {"cell": {"a": 19.659, "b": 6.63, "c": 12.959}, "sites": [["Ca", "8f", 0, 0.1926, 0.1452], ["Ca", "16g", 0.1772, 0.2002, 0.8707], ["Al", "8d", 0.413, 0, 0], ["Sb", "8f", 0, 0.2222, 0.3875], ["Sb", "16g", 0.162, 0.2225, 0.6253]], "relaxed_in": "r²SCAN+rVV10", "starting_structure": "a calculated one from the Alexandria database"}, "ground_state": {"method": "r²SCAN+rVV10", "program": "dft", "energy_above_hull_meV_per_atom": 26, "magnetic_order": "none"}, "notes_on_the_results": {"notes": ["Every transition is moved up by 0.24 eV, which makes the least direct gap 0.94 eV, as in HSE06. That is also its band gap.", "The transition across r²SCAN+rVV10's least direct gap, at Γ, is forbidden or nearly so: its Kane energy 2|p|²/m is under 0.01 eV. The first transition at that point whose mean Kane energy is 1 eV or more lies 1.04 eV higher.", "Direct absorption that is under 1 per μm, but can still matter in a thick piece, begins at the least direct gap of 0.94 eV.", "Some polarisation reaches 1 per μm at 1.46 eV, and at 1.66 eV all of them do, a spread of 0.20 eV. By axis, it is first reached at 1.66 eV along a, 1.57 eV along b and 1.46 eV along c.", "Up to 8 eV, the mean ε₂, smoothed by 0.1 eV, has a peak of 16 at 3.7 eV.", "Light of 589 nm lies above the direct gap, so the index there is the real part of a complex one, which we haven't tested and which can change fast with the wavelength. The mean index rises by 0.0620 from 656 to 486 nm, for an Abbe number of 47.3, which doesn't count, since the crystal absorbs at or near those wavelengths.", "Sunlight (AM1.5G) offers 51.4 mA/cm² above the band gap of 0.94 eV, of which a film 500 nm thick on a mirror, with no reflection at its front, absorbs 32.1. With only the radiative loss of a perfect absorber with that gap, a film's efficiency would be 18.9%.", "Spin–orbit coupling, which is left out, narrows the least direct gap by 0.21 eV, and may move the onsets by as much.", "The onsets share the error of HSE06's gap. In our tests on 27 semiconductors to which it gave under 1 eV, HSE06 missed the measured gap by 0.2 eV on average.", "The remaining notes are on the crystal's structure and ground state.", "The crystal lies 26 meV per atom above another structure of this formula, one from the Materials Project in space group Pnma.", "The ground state's band edges weren't searched for again with spin–orbit coupling, so its gap with that may be too wide."]}, "run_times": {"this_property": ["HSE06 single point with band energies (28 atoms, 12 k-points, bands at 2 k-points): 45 s on 32 vCPUs (Intel Xeon).", "r²SCAN+rVV10 single point with independent-particle optics (28 atoms, 48 k-points, 363 bands, k·p interpolation between the k-points): 61 s on 16 vCPUs (AMD EPYC).", "r²SCAN+rVV10 single point with independent-particle optics (28 atoms, 48 k-points, 1 k-point for the optics, 104 empty bands): 85 s on 16 vCPUs (Intel Xeon).", "Together these used 63 vCPU-minutes."]}}